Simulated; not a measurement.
{"formula": "Ba2RhZn", "space_group": "P2_1/m", "property": "electric field gradients and quadrupole couplings", "method": {"name": "r²SCAN", "program": "dft", "known_error": "In our tests on 74 crystals, 83 quadrupole couplings of various elements lay typically 10% from the measured ones, and within 25% four times in five, though small ones can be far off."}, "notes": ["The gradients are for atoms at rest. Vzz is the tensor's principal value of largest size. A coupling is the size of eQVzz/h, for the isotope's tabulated quadrupole moment Q (Stone, IAEA, INDC(NDS)-0833, 2021). A site's number counts its element's sites in the structure's order."], "caution": "Some of these results are doubtful; see the notes after them.", "structure": {"cell": {"a": 6.889, "b": 4.437, "c": 9.143, "beta": 108.7}, "sites": [["Ba", "2e", 0.2412, 0.25, 0.4565], ["Ba", "2e", 0.2338, 0.25, 0.9134], ["Rh", "2e", 0.5439, 0.25, 0.2627], ["Zn", "2e", 0.6389, 0.25, 0.7849]], "relaxed_in": "r²SCAN", "starting_structure": "a guess, made by putting other elements into a known structure and scaling its cell"}, "values": {"sites": {"Ba1": {"Vzz_1e21_V_per_m2": -6.03, "asymmetry": 0.9, "isotope": "137Ba", "quadrupole_coupling_size_MHz": 34.4, "highest_NQR_line_MHz": 19.4}, "Ba2": {"Vzz_1e21_V_per_m2": -5.0, "asymmetry": 0.17, "isotope": "137Ba", "quadrupole_coupling_size_MHz": 28.5, "highest_NQR_line_MHz": 14.3}, "Rh": {"Vzz_1e21_V_per_m2": 4.8, "asymmetry": 0.24}, "Zn": {"Vzz_1e21_V_per_m2": -6.72, "asymmetry": 0.99, "isotope": "67Zn", "quadrupole_coupling_size_MHz": 19.8, "highest_NQR_line_MHz": 5.26}}}, "ground_state": {"method": "r²SCAN", "program": "dft", "energy_above_hull_meV_per_atom": 55, "magnetic_order": "none"}, "notes_on_the_results": {"notes": ["At Ba1, Ba2 and Rh, a coarser mesh of k-points may change the gradient by up to a quarter, or by 0.04 × 10²¹ V/m² where it is small.", "Where the asymmetry is near 1, Vzz's sign and axis say little.", "The remaining notes are on the crystal's structure and ground state.", "The crystal's relaxation moved far from the starting structure.", "The crystal lies 55 meV per atom above another structure of this formula, one from OQMD in space group P6_3/mmc."]}, "run_times": {"this_property": ["r²SCAN single point with electric field gradients, 2 runs (8 atoms): 24 s (700 k-points) and 72 s (1,512 k-points) on 16 vCPUs (Intel Xeon)."]}}